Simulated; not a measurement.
{"formula": "Co2TiTe3", "space_group": "P2_1/m", "property": "band gap", "method": {"name": "HSE06, without phonons or spin–orbit coupling", "program": "dft", "known_error": "In our tests HSE06 left no gap in two magnets that are measured to have one of about 1 eV or more."}, "notes": ["The calculation keeps the crystal's symmetry, so it could miss a gap that needs orbitals or charges to order, or atoms to pair.", "The remaining notes are on the crystal's structure and ground state.", "r²SCAN+rVV10 can give a metal moments that are too large, or that the real one lacks, and can choose the wrong order.", "r²SCAN puts the magnetic metals Cr, Fe and Co too low in energy beside many of their compounds, so this crystal's energy above the hull may be too high."], "caution": "Some of these results are doubtful; see the notes after them.", "structure": {"cell": {"a": 7.448, "b": 3.844, "c": 10.146, "beta": 106.86}, "sites": [["Co", "2e", 0.0347, 0.25, 0.4265], ["Co", "2e", 0.603, 0.25, 0.0851], ["Ti", "2e", 0.1839, 0.25, 0.6945], ["Te", "2e", 0.5599, 0.25, 0.8247], ["Te", "2e", 0.7365, 0.25, 0.5003], ["Te", "2e", 0.961, 0.25, 0.1669]], "relaxed_in": "r²SCAN+rVV10", "starting_structure": "a calculated one from the Alexandria database"}, "values": {"band_gap_eV": 0.0}, "ground_state": {"method": "r²SCAN+rVV10", "program": "dft", "energy_above_hull_meV_per_atom": 71, "band_gap_eV": 0.0, "band_gap_with_spin_orbit_eV": 0.0, "magnetic_order": "antiferromagnetic", "kind_of_order_is_decided_in_this_method": false}, "notes_on_the_results": {"notes": ["HSE06's state is the lower of two that were found with the d or f orbitals filled differently, by 4 meV per atom.", "The remaining notes are on the crystal's structure and ground state.", "The magnetic order is undecided, since the lowest states are too close to rank with confidence.", "Against the structure on which the magnetic orders were first compared, the lowest one's relaxation strains the crystal by up to 1.5% and shifts atoms by up to 0.13 Å."]}, "run_times": {"this_property": ["HSE06 single point with band energies, 2 runs (24 atoms, 30 k-points, bands at 13 k-points, spin-polarised): 3.6 to 5.7 min each on 32 vCPUs (Intel Xeon).", "PBEsol+U single point, 5 runs (24 atoms, 8 k-points, spin-polarised): 30 s to 4.5 min each on 4 vCPUs (Intel Xeon), summing to 7.9 min.", "PBEsol+U search for the lowest filling of the orbitals (24 atoms, 8 k-points, spin-polarised, light settings): 6.8 min on 16 vCPUs (AMD EPYC).", "PBEsol+U single point (24 atoms, 8 k-points, spin-polarised): 7.2 min on 16 vCPUs (Intel Xeon).", "PBEsol+U single point, 2 runs (24 atoms, 8 k-points, spin-polarised): 1.8 to 18 min each on 4 vCPUs (Intel Xeon).", "PBEsol+U single point, with its SCF unconverged (24 atoms, 8 k-points, spin-polarised): 5.5 min on 4 vCPUs (Intel Xeon).", "Together these used 11 vCPU-hours."]}}